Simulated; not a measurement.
{"material": "A free film of polar orthorhombic (Pca2₁) HfO2 with (100) faces, 7 layers of cations thick, at its crystal's own lattice, bare", "series": ["A free film of polar orthorhombic (Pca2₁) HfO2 with (100) faces, at its crystal's own lattice, bare. What changes is the thickness.", "A free film of HfO2 with faces that come from the fluorite cube's {100}, 7 layers of cations thick, at its crystal's own lattice, bare. What changes is the phase and its face.", "A free film of a compound in the phase polar orthorhombic (Pca2₁) with (100) faces, 7 layers of cations thick, at its crystal's own lattice, bare. What changes is the compound."], "method": "Plane-wave PAW DFT in VASP 6.6.1, with static nuclei and a 600 eV cutoff, on a neutral periodic film of Hf14O28 with 14 Å of vacuum and a dipole correction. It was cut from the crystal's r²SCAN+rVV10 structure (indexed on a cell of 5.225, 5.015 and 5.038 Å at 90.0°, 90.0° and 90.0°), with a face of 5.015 × 5.038 Å at 90.0°. Energies are on a 2×2 k-mesh that is shifted off Γ. Levels are on a 2×2 one with Γ, which can miss a band's edge, and so are HSE06's energies, as differences from r²SCAN+rVV10's. One-shot HSE06 is HSE06's energy and levels on r²SCAN+rVV10's orbitals, without self-consistency. There is no vibrational energy, substrate or electrode. The learned potential PET-MAD, with an electrostatic term of ours, relaxed 157 arrangements of a face on 1 cut between the layers of cations, with the inside held, and then 10 whole films. It also relaxed 19 starts made from the forms that like films take at another thickness or strain, in a smaller cell or in a like compound. With steps from PET-MAD, r²SCAN+rVV10 relaxed 1 structure. No larger cell was searched, and no other phase unless this film or a like one fell into it. Every atom was free, with no symmetry. The other functionals' values are single points on that structure and on its crystal's. By our own marks, a film keeps its phase if at most a twentieth of its middle layers' bonds break, as few are new, and as vectors they lie within 0.35 Å of the crystal's on average. A bond that moves by over 1.2 Å counts as broken.", "known_errors": ["r²SCAN+rVV10's bare surface energies, as means over Wulff shapes, against 17 measured on oxides, nearly all by calorimetry on powders: 28% off on average (our mark is 25%), and 7 are too large in size; the changes between them are 79% off (mark 50%), and 37 of 49 go the right way. This missed our marks. The measurements disagree too: monoclinic ZrO2 has 3.45 J/m² by its heat of solution (Radha et al., 2009), and 1.93 by that of adsorbing water (Drazin and Castro, 2015).", "r²SCAN+rVV10's shifts of the outer atoms, against 18 from diffraction on TiO2, Al2O3, MgO and ZnO: 64% off on average (our mark is 40%), and 12 are too large in size; 16 of 18 have the right sign. This missed our marks.", "The crystals' ionisation energies in HSE06, one-shot or self-consistent, against 9 from photoemission on oxides and GaN: 7% off on average (our mark is 10%), and 3 are too large in size; the changes between them are 71% off (mark 50%), and 24 of 27 go the right way. This missed our marks.", "A search with twice the effort, from another seed, found a lower form, by over 0.02 J/m², in 0 of 40 bare films that keep their phase. The largest gain was 0.00 J/m², or 0% of their mean surface energy.", "The records give the forms so found, but a film with no such start may have missed as much.", "In PBEsol, Quantum ESPRESSO's energies for each area differ from VASP's by 1.1% on average, in 82 of our bare films.", "On average over the 348 of our bare HfO2 films that had both, one-shot HSE06 differs from self-consistent HSE06 by 0.3% in the energy for each area, +0.05 eV (+0.6%) in the ionisation energy and +0.13 eV (+2.5%) in the gap.", "Another code, our DFT code, with its own PAW files, puts the polar, antipolar and tetragonal crystals' r²SCAN+rVV10 energies over the monoclinic's within 2.1 meV per cation of VASP's, and within 3.5%."], "thickness_at_the_crystal's_density_nm": 1.83, "r²SCAN+rVV10_phase": "Of the 56 bonds that its middle has as cut, it has broken 0, and it has made 0 new. As vectors they lie 0.08 Å from the crystal's. The coordination there is 6.6. So it keeps its phase.", "energies": {"about": "The film's energy over that of its crystal, for the area of its two faces, so it's their mean.", "surface_energy_J_per_m2": {"r²SCAN+rVV10": 1.989, "r²SCAN": 1.704, "PBEsol": 1.634, "LDA": 1.913, "one-shot HSE06": 1.534, "HSE06": 1.528, "spread_as_percent_of_the_main_value": 23}, "the_compound's_usual_phase": "monoclinic (P2₁/c)", "the_film's_energy_over_that_phase's_crystal_meV_per_cation": {"r²SCAN+rVV10": 492.9, "r²SCAN": 445.6, "PBEsol": 428.2, "LDA": 479.6, "one-shot HSE06": 417.5, "HSE06": 416.6}, "its_own_crystal's_part_of_that_meV_per_cation": {"r²SCAN+rVV10": 44.8, "r²SCAN": 61.7, "PBEsol": 60.0, "LDA": 48.6, "one-shot HSE06": 71.9, "HSE06": 72.4}}, "r²SCAN+rVV10_stress": {"about": "The film's stress beyond its crystal's, as the mean of its two faces. It's positive where a face would shrink, and x is along the cell's first axis.", "surface_stress_N_per_m": {"xx": 1.36, "yy": 1.14, "xy": 0.02}}, "r²SCAN+rVV10_polarisation": {"cations'_mean_shift_against_the_anions_along_x_y_and_the_normal_A": {"in_the_crystal": [0.0, -0.287, 0.0], "in_the_film's_middle": [0.0, -0.26, 0.0]}, "about_that_shift": "The film's is the crystal's, plus the mean change in each middle cation's offset from the centre of the 8 anions that are its nearest in the unstrained crystal. ", "that_shift_in_the_middle_along_the_crystal's_as_percent_of_it": 91}, "levels_eV": {"the_top's_vacuum_over_the_bottom's": {"r²SCAN+rVV10": 0.01, "r²SCAN": 0.01, "PBEsol": 0.01, "LDA": 0.01, "HSE06": 0.01}, "about_the_edges": "Against the vacuum beside each face. The film's own edges are its last filled and first empty levels, wherever in the film they lie. The crystal's edges are those of the bulk, placed by the mean potential at the middle layers' cations, so they leave out surface states and confinement.", "the_film's_own_edges": {"r²SCAN+rVV10": {"top": {"ionisation_energy": 7.67, "electron_affinity": 3.39}, "bottom": {"ionisation_energy": 7.67, "electron_affinity": 3.38}, "gap": 4.29}, "one-shot HSE06": {"top": {"ionisation_energy": 8.45, "electron_affinity": 2.91}, "bottom": {"ionisation_energy": 8.44, "electron_affinity": 2.91}, "gap": 5.53}, "HSE06": {"top": {"ionisation_energy": 8.4, "electron_affinity": 2.98}, "bottom": {"ionisation_energy": 8.39, "electron_affinity": 2.98}, "gap": 5.42}}, "the_crystal's_edges": {"r²SCAN+rVV10": {"top": {"ionisation_energy": 8.06, "electron_affinity": 3.06}, "bottom": {"ionisation_energy": 8.05, "electron_affinity": 3.06}, "gap": 4.99}, "one-shot HSE06": {"top": {"ionisation_energy": 8.81, "electron_affinity": 2.57}, "bottom": {"ionisation_energy": 8.8, "electron_affinity": 2.56}, "gap": 6.24}, "HSE06": {"top": {"ionisation_energy": 8.81, "electron_affinity": 2.66}, "bottom": {"ionisation_energy": 8.8, "electron_affinity": 2.65}, "gap": 6.15}}}, "r²SCAN+rVV10_structure": {"about": "Coordinations are Hoppe's effective ones, with their weighted bond lengths. An anion's charge is Bader's, with its hydrogens'. A face's anions are those down to 1.2 Å under its outer layer of cations.", "space_group_within_0.05_A": "P2_1", "its_cut_leaves_two_like_faces": true, "the_crystal": {"coordination": 6.8, "bond_A": 2.131, "bader_charge_e": 2.66, "anions": ["4 O on 3 cations at 2.10 Å, -1.32 e", "4 O on 4 cations at 2.17 Å, -1.34 e"]}, "layers_of_cations_from_the_top": {"coordination": [4.9, 6.2, 6.6, 6.7, 6.6, 6.2, 4.9], "bond_A": [2.046, 2.11, 2.124, 2.126, 2.124, 2.11, 2.047], "bader_charge_e": [2.58, 2.66, 2.66, 2.66, 2.66, 2.66, 2.59]}, "spacings_between_them_A": [2.648, 2.634, 2.623, 2.623, 2.634, 2.648], "their_changes_from_the_crystal's_percent": [1.4, 0.8, 0.4, 0.4, 0.8, 1.4], "each_face's_anions_and_any_foreign_ones_inside": {"top": ["2 O on 2 cations at 2.01 Å, -1.27 e", "1 O on 3 cations at 2.07 Å, -1.30 e", "1 O on 4 cations at 2.22 Å, -1.34 e"], "bottom": ["2 O on 2 cations at 2.01 Å, -1.27 e", "1 O on 3 cations at 2.07 Å, -1.30 e", "1 O on 4 cations at 2.22 Å, -1.34 e"]}, "cell_A": [[5.015, 0.0, 0.0], [0.0, 5.038, 0.0], [0.0, 0.0, 31.9]], "fractional_positions": {"O": "0.5062 0.9961 0.7799; 0.9947 0.5309 0.7738; 0.0454 0.0726 0.7233; 0.5212 0.5011 0.7158; 0.5259 0.0042 0.6989; 0.0517 0.5886 0.6885; 0.9383 0.1024 0.6414; 0.4682 0.5050 0.6291; 0.4648 0.0065 0.6186; 0.9363 0.6078 0.6048; 0.0670 0.1107 0.5597; 0.5368 0.5066 0.5452; 0.5376 0.0069 0.5372; 0.0678 0.6123 0.5223; 0.9325 0.1123 0.4777; 0.4626 0.5068 0.4628; 0.4635 0.0065 0.4549; 0.9332 0.6107 0.4403; 0.0641 0.1077 0.3952; 0.5355 0.5065 0.3814; 0.5322 0.0050 0.3709; 0.0621 0.6023 0.3586; 0.9486 0.0886 0.3115; 0.4745 0.5039 0.3011; 0.4791 0.0008 0.2843; 0.9550 0.5724 0.2767; 0.0056 0.0307 0.2262; 0.4940 0.4957 0.2201", "Hf": "0.7425 0.2500 0.7506; 0.2593 0.7639 0.7450; 0.2631 0.2549 0.6697; 0.7384 0.7587 0.6599; 0.7341 0.2553 0.5873; 0.2663 0.7572 0.5771; 0.2664 0.2562 0.5052; 0.7339 0.7562 0.4948; 0.7340 0.2572 0.4229; 0.2662 0.7552 0.4127; 0.2619 0.2586 0.3401; 0.7372 0.7547 0.3303; 0.7410 0.2636 0.2550; 0.2579 0.7496 0.2494"}}, "run_times": ["a crystal's r²SCAN+rVV10 relaxation in VASP, with steps from PET-MAD (12 atoms): 430 s on 8 vCPUs (AMD EPYC).", "a search of the faces with the learned potential PET-MAD, 2 runs (42 atoms): 116 to 216 s each on 16 vCPUs (AMD EPYC, Intel Xeon).", "a film's r²SCAN+rVV10 relaxation in VASP, with steps from PET-MAD (42 atoms): 504 s on 16 vCPUs (AMD EPYC).", "relaxations with the learned potential PET-MAD, 2 runs (42 atoms): 43 to 76 s each on 8 vCPUs (AMD EPYC).", "a film's single points in VASP, in r²SCAN+rVV10, r²SCAN, PBEsol and the LDA, with Bader's charges by critic2 (42 atoms): 597 s on 16 vCPUs (AMD EPYC).", "a film's one-shot HSE06 single point in VASP, after one in r²SCAN+rVV10 (42 atoms): 333 s on 16 vCPUs (Intel Xeon).", "a film's HSE06 single point in VASP, after one in r²SCAN+rVV10 (42 atoms): 2,104 s on 32 vCPUs (AMD EPYC).", "a crystal's single points in VASP, in r²SCAN+rVV10, r²SCAN, PBEsol and the LDA, with Bader's charges by critic2, 2 runs (12 atoms): 174 to 257 s each on 8 vCPUs (AMD EPYC).", "a crystal's one-shot HSE06 single point in VASP, after one in r²SCAN+rVV10, 3 runs (12 atoms): 95 to 135 s each on 8 vCPUs (AMD EPYC).", "a crystal's HSE06 single point in VASP, after one in r²SCAN+rVV10 (12 atoms): 544 s on 16 vCPUs (AMD EPYC).", "a crystal's HSE06 single point in VASP, after one in r²SCAN+rVV10, 2 runs (12 atoms): 583 to 599 s each on 32 vCPUs (AMD EPYC).", "a crystal's r²SCAN+rVV10 relaxation in VASP, with steps from PET-MAD (12 atoms): 473 s on 16 vCPUs (AMD EPYC).", "a crystal's single points in VASP, in r²SCAN+rVV10, r²SCAN, PBEsol and the LDA, with Bader's charges by critic2 (12 atoms): 176 s on 16 vCPUs (AMD EPYC)."]}